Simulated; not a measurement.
{"series": "Wet etching by H₃PO₄, with 1 further water molecule: Si–OSiH₃, with F or OSiH₃ on the centre", "what_changes": "the number of OSiH₃ groups on the centre", "about": "These values are gathered from the members' own records, and the series may have further members that aren't given here. A pair of members is compared in the methods that have both. The methods disagree on it if two put it in opposite orders, each by more than any stated margin, and it's otherwise too close to tell if one is within that margin. Signs are counted likewise. A percentage is null where the mean size is within the margin. Agreement between methods doesn't show that they're right.", "quantities": [{"quantity": "the free-energy barrier at 25 °C, in kJ/mol, as the largest rise from the separate reactants, their complex or an intermediate", "methods_and_checks": ["Each cluster is a free molecule, whose name gives the bond that breaks after a dash, or as atoms 1 and 2 of its SMILES, and one step's rate isn't a film's etch rate. The functionals' values are def2-TZVPD single points by PySCF 2.15.1, in SMD water unless another continuum is named, on B3LYP-D4's structures, which a learned potential proposed, and with B3LYP-D4's vibrations. Any CCSD(T) is Psi4 1.11's DLPNO, with MP2's correction to the basis limit and ωB97M-V's solvation. The separate reactants are the cluster alone, and the etchant with its waters, each at 1 mol/L but for water, which is pure. Every method's barrier is along the path whose top is the lowest found by ωB97M-V, though it may start from a minimum beside that path, and every method's highest free energy is on that same path, which needn't be the lowest by the other methods. These calculations missed their check against measurements. ωB97M-V's barriers are 13 kJ/mol (17%) off on average for molecules in water, and order 49 of 53 clearly different pairs rightly, but its differences are about as far off as the measured ones are large. Against films' etch rates it's 27 kJ/mol (30%) off for Si, Ge and their compounds, and 44 (54%) too low for metals' oxides. It orders only 24 of 35 clear pairs of films rightly, and wrongly makes nitride faster than silica in dilute HF, and Ge slower than Si in H₂O₂."], "members": [{"member": "SiF₃–OSiH₃", "note": "Associative.", "ωB97M-V": 54.4, "PBE0-D3(BJ)": 62.7, "r²SCAN-D4": 55.6, "LC-ωPBE-D3(BJ)": 55.3, "CCSD(T)": 70.7, "ωB97M-V in C-PCM": 54.9}, {"member": "Si(OSiH₃)F₂–OSiH₃", "note": "Associative.", "ωB97M-V": 55.6, "PBE0-D3(BJ)": 50.3, "r²SCAN-D4": 46.0, "LC-ωPBE-D3(BJ)": 49.1, "ωB97M-V in C-PCM": 57.0}], "agreement": {"margin": 4.0, "all methods": {"on_each_member's_sign": {"agree": 2, "disagree": 0}, "on_each_pair's_order": {"agree": 0, "disagree": 0, "too_close_to_tell": 1}}, "PBE0-D3(BJ) against ωB97M-V": {"on_each_member's_sign": {"agree": 2, "disagree": 0}, "on_each_pair's_order": {"agree": 0, "disagree": 0, "too_close_to_tell": 1}, "mean_difference": 1.5, "mean_absolute_difference_as_percent_of_the_mean_size": 12.4, "mean_absolute_difference_in_changes_between_members_as_percent_of_their_mean_size": null}, "r²SCAN-D4 against ωB97M-V": {"on_each_member's_sign": {"agree": 2, "disagree": 0}, "on_each_pair's_order": {"agree": 0, "disagree": 0, "too_close_to_tell": 1}, "mean_difference": -4.2, "mean_absolute_difference_as_percent_of_the_mean_size": 9.8, "mean_absolute_difference_in_changes_between_members_as_percent_of_their_mean_size": null}, "LC-ωPBE-D3(BJ) against ωB97M-V": {"on_each_member's_sign": {"agree": 2, "disagree": 0}, "on_each_pair's_order": {"agree": 0, "disagree": 0, "too_close_to_tell": 1}, "mean_difference": -2.8, "mean_absolute_difference_as_percent_of_the_mean_size": 6.7, "mean_absolute_difference_in_changes_between_members_as_percent_of_their_mean_size": null}, "ωB97M-V in C-PCM against ωB97M-V": {"on_each_member's_sign": {"agree": 2, "disagree": 0}, "on_each_pair's_order": {"agree": 0, "disagree": 0, "too_close_to_tell": 1}, "mean_difference": 0.95, "mean_absolute_difference_as_percent_of_the_mean_size": 1.7, "mean_absolute_difference_in_changes_between_members_as_percent_of_their_mean_size": null}}}, {"quantity": "the path's highest free energy above the separate reactants at 25 °C, in kJ/mol", "methods_and_checks": ["Each cluster is a free molecule, whose name gives the bond that breaks after a dash, or as atoms 1 and 2 of its SMILES, and one step's rate isn't a film's etch rate. The functionals' values are def2-TZVPD single points by PySCF 2.15.1, in SMD water unless another continuum is named, on B3LYP-D4's structures, which a learned potential proposed, and with B3LYP-D4's vibrations. Any CCSD(T) is Psi4 1.11's DLPNO, with MP2's correction to the basis limit and ωB97M-V's solvation. The separate reactants are the cluster alone, and the etchant with its waters, each at 1 mol/L but for water, which is pure. Every method's barrier is along the path whose top is the lowest found by ωB97M-V, though it may start from a minimum beside that path, and every method's highest free energy is on that same path, which needn't be the lowest by the other methods. These calculations missed their check against measurements. ωB97M-V's barriers are 13 kJ/mol (17%) off on average for molecules in water, and order 49 of 53 clearly different pairs rightly, but its differences are about as far off as the measured ones are large. Against films' etch rates it's 27 kJ/mol (30%) off for Si, Ge and their compounds, and 44 (54%) too low for metals' oxides. It orders only 24 of 35 clear pairs of films rightly, and wrongly makes nitride faster than silica in dilute HF, and Ge slower than Si in H₂O₂."], "members": [{"member": "SiF₃–OSiH₃", "ωB97M-V": 54.4, "PBE0-D3(BJ)": 62.7, "r²SCAN-D4": 55.6, "LC-ωPBE-D3(BJ)": 55.3, "CCSD(T)": 70.7, "ωB97M-V in C-PCM": 54.9}, {"member": "Si(OSiH₃)F₂–OSiH₃", "ωB97M-V": 55.6, "PBE0-D3(BJ)": 50.3, "r²SCAN-D4": 46.0, "LC-ωPBE-D3(BJ)": 49.1, "ωB97M-V in C-PCM": 57.0}], "agreement": {"margin": 4.0, "all methods": {"on_each_member's_sign": {"agree": 2, "disagree": 0}, "on_each_pair's_order": {"agree": 0, "disagree": 0, "too_close_to_tell": 1}}, "PBE0-D3(BJ) against ωB97M-V": {"on_each_member's_sign": {"agree": 2, "disagree": 0}, "on_each_pair's_order": {"agree": 0, "disagree": 0, "too_close_to_tell": 1}, "mean_difference": 1.5, "mean_absolute_difference_as_percent_of_the_mean_size": 12.4, "mean_absolute_difference_in_changes_between_members_as_percent_of_their_mean_size": null}, "r²SCAN-D4 against ωB97M-V": {"on_each_member's_sign": {"agree": 2, "disagree": 0}, "on_each_pair's_order": {"agree": 0, "disagree": 0, "too_close_to_tell": 1}, "mean_difference": -4.2, "mean_absolute_difference_as_percent_of_the_mean_size": 9.8, "mean_absolute_difference_in_changes_between_members_as_percent_of_their_mean_size": null}, "LC-ωPBE-D3(BJ) against ωB97M-V": {"on_each_member's_sign": {"agree": 2, "disagree": 0}, "on_each_pair's_order": {"agree": 0, "disagree": 0, "too_close_to_tell": 1}, "mean_difference": -2.8, "mean_absolute_difference_as_percent_of_the_mean_size": 6.7, "mean_absolute_difference_in_changes_between_members_as_percent_of_their_mean_size": null}, "ωB97M-V in C-PCM against ωB97M-V": {"on_each_member's_sign": {"agree": 2, "disagree": 0}, "on_each_pair's_order": {"agree": 0, "disagree": 0, "too_close_to_tell": 1}, "mean_difference": 0.95, "mean_absolute_difference_as_percent_of_the_mean_size": 1.7, "mean_absolute_difference_in_changes_between_members_as_percent_of_their_mean_size": null}}}, {"quantity": "the free energy of the whole reaction with the neutral reagent, between separate molecules with no explicit water at 25 °C, in kJ/mol", "methods_and_checks": ["Each cluster is a free molecule, whose name gives the bond that breaks after a dash, or as atoms 1 and 2 of its SMILES, and one step's rate isn't a film's etch rate. The functionals' values are def2-TZVPD single points by PySCF 2.15.1, in SMD water unless another continuum is named, on B3LYP-D4's structures, which a learned potential proposed, and with B3LYP-D4's vibrations. Any CCSD(T) is Psi4 1.11's DLPNO, with MP2's correction to the basis limit and ωB97M-V's solvation. The separate reactants are the cluster alone, and the etchant with its waters, each at 1 mol/L but for water, which is pure.", "Against eight measured equilibria, ωB97M-V's net reactions are 28 kJ/mol (109%) too favourable for the four in which HF replaces a borate's OH, and 6 (47%) off on average for the rest."], "members": [{"member": "SiF₃–OSiH₃", "ωB97M-V": 25.9, "PBE0-D3(BJ)": 25.7, "r²SCAN-D4": 24.9, "LC-ωPBE-D3(BJ)": 26.6, "CCSD(T)": 26.6, "ωB97M-V in C-PCM": 27.4}, {"member": "Si(OSiH₃)F₂–OSiH₃", "ωB97M-V": 22.4, "PBE0-D3(BJ)": 22.9, "r²SCAN-D4": 22.5, "LC-ωPBE-D3(BJ)": 22.6, "CCSD(T)": 23.3, "ωB97M-V in C-PCM": 24.5}], "agreement": {"margin": 4.0, "all methods": {"on_each_member's_sign": {"agree": 2, "disagree": 0}, "on_each_pair's_order": {"agree": 0, "disagree": 0, "too_close_to_tell": 1}}, "PBE0-D3(BJ) against ωB97M-V": {"on_each_member's_sign": {"agree": 2, "disagree": 0}, "on_each_pair's_order": {"agree": 0, "disagree": 0, "too_close_to_tell": 1}, "mean_difference": 0.15, "mean_absolute_difference_as_percent_of_the_mean_size": 1.4, "mean_absolute_difference_in_changes_between_members_as_percent_of_their_mean_size": null}, "r²SCAN-D4 against ωB97M-V": {"on_each_member's_sign": {"agree": 2, "disagree": 0}, "on_each_pair's_order": {"agree": 0, "disagree": 0, "too_close_to_tell": 1}, "mean_difference": -0.45, "mean_absolute_difference_as_percent_of_the_mean_size": 2.3, "mean_absolute_difference_in_changes_between_members_as_percent_of_their_mean_size": null}, "LC-ωPBE-D3(BJ) against ωB97M-V": {"on_each_member's_sign": {"agree": 2, "disagree": 0}, "on_each_pair's_order": {"agree": 0, "disagree": 0, "too_close_to_tell": 1}, "mean_difference": 0.45, "mean_absolute_difference_as_percent_of_the_mean_size": 1.9, "mean_absolute_difference_in_changes_between_members_as_percent_of_their_mean_size": null}, "CCSD(T) against ωB97M-V": {"on_each_member's_sign": {"agree": 2, "disagree": 0}, "on_each_pair's_order": {"agree": 0, "disagree": 0, "too_close_to_tell": 1}, "mean_difference": 0.8, "mean_absolute_difference_as_percent_of_the_mean_size": 3.3, "mean_absolute_difference_in_changes_between_members_as_percent_of_their_mean_size": null}, "ωB97M-V in C-PCM against ωB97M-V": {"on_each_member's_sign": {"agree": 2, "disagree": 0}, "on_each_pair's_order": {"agree": 0, "disagree": 0, "too_close_to_tell": 1}, "mean_difference": 1.8, "mean_absolute_difference_as_percent_of_the_mean_size": 7.5, "mean_absolute_difference_in_changes_between_members_as_percent_of_their_mean_size": null}}}]}